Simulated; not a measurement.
{"formula": "YFe12B6", "space_group": "R-3m", "property": "relaxed structure and formation energy", "method": {"name": "r²SCAN", "program": "dft", "known_error": "On magnetic metals in our tests, it missed measured formation enthalpies by 0.08 eV per atom and volumes by 2% on average. Its competing phases and elements may have used any of our builds. Put on one zero, their energies agreed within 0.13 meV per atom in nine of ten, but about one magnetic run in fifty ended in another state."}, "notes": ["A learned potential took the relaxation's first steps, and DFT finished it. No distortion of lower symmetry was looked for, except any that an order of spins or orbitals brings, so the crystal may be unstable against one.", "The hull is built from a list of measured and predicted phases of these elements, in the same method. Most of those were relaxed by a learned potential and then loosely by DFT, which in a few left the potential's cell as it was.", "In our tests the cohesive energies of 22 transition metals missed by 0.4 eV per atom on average, and a compound carries its elements' errors in proportion.", "The states at the Fermi level are averaged over about 0.1 eV.", "A label such as Fe1 counts that element's sites, in the structure's order.", "The formation energy is relative to hcp Y (ferromagnetic in r²SCAN, unlike the real metal; the moments lower that metal by about 40 meV per Y atom), ferromagnetic bcc Fe and α-rhombohedral B.", "Our list of phases has no other structure of this formula, so none was compared.", "r²SCAN puts the magnetic metals Cr, Fe and Co too low in energy beside many of their compounds, so one that has been made can seem unstable, most of all where that element is among its competing phases. In our tests, the formation energies of CoSb, Co₂P, Zr₂Co, HfCo₂, FeGe, FeSi and Cr₃Si lay about 0.1 to 0.2 eV per atom above measured ones, but those of Pt's alloys with Cr or Fe (CrPt₃, FePt, FePt₃ and Fe₃Pt) lay about as far below.", "r²SCAN can give a metal moments that are too large, or that the real one lacks, and can choose the wrong order."], "structure": {"cell": {"a": 9.622, "c": 7.418}, "sites": [["Y", "3a", 0, 0, 0], ["Fe", "18g", 0.3749, 0, 0.5], ["Fe", "18h", 0.0892, 0.9108, 0.3593], ["B", "18h", 0.1548, 0.8452, 0.6083]], "relaxed_in": "r²SCAN", "before_relaxation": {"source": "a calculated one from the Alexandria database", "space_group": "R-3m", "cell": {"a": 9.526, "c": 7.422}, "sites": [["Y", "3a", 0, 0, 0], ["Fe", "18g", 0.3706, 0, 0.5], ["Fe", "18h", 0.0891, 0.9109, 0.3638], ["B", "18h", 0.1536, 0.8464, 0.6137]]}}, "values": {"formation_energy_eV_per_atom": -0.189, "energy_above_hull_meV_per_atom": 73, "cohesive_energy_eV_per_atom": 5.31, "band_gap_eV": 0.0, "states_at_fermi_level_per_eV_per_atom": 0.56, "unenhanced_sommerfeld_coefficient_mJ_per_K2_per_mol_of_atoms": 1.32, "density_g_per_cm3": 6.9, "volume_Å3_per_atom": 10.43, "magnetic_order": "ferromagnetic", "kind_of_order_is_decided_in_this_method": true, "net_moment_μB_per_formula_unit": 25.85, "dimensions_of_bonding": 3, "is_polar": false, "nearest_neighbours_Å": {"Fe–B": 2.05, "Y–B": 3.01}, "neighbours": {"Y": "6 B at 3.01 Å and 18 Fe (6 at 3.05 and 12 at 3.27 Å)", "Fe1": "4 B (2 at 2.05 and 2 at 2.07 Å), 7 Fe at 2.41 to 2.65 Å and 2 Y at 3.27 Å", "Fe2": "4 B (1 at 2.15, 2 at 2.26 and 1 at 2.68 Å), 9 Fe at 2.49 to 2.65 Å and 1 Y at 3.05 Å", "B": "8 Fe (7 at 2.05 to 2.26 and 1 at 2.68 Å) and 1 Y at 3.01 Å"}, "lowest_mixture_of_other_formulas": [{"formula": "Fe", "share_of_atoms": 0.368}, {"formula": "Fe2B", "space_group": "I4/mcm", "share_of_atoms": 0.316, "formation_energy_eV_per_atom": -0.243, "structure_is_from": "the Materials Project"}, {"formula": "YFeB4", "space_group": "Pbam", "share_of_atoms": 0.316, "formation_energy_eV_per_atom": -0.586, "structure_is_from": "the Materials Project"}], "energy_above_that_mixture_meV_per_atom": 73}, "notes_on_the_results": {"notes": ["The relaxed crystal is itself among the listed phases, one built by analogy with a form of YNi₁₂B₆."]}, "run_times": {"relaxation_and_ground_state": ["The learned potential PET-OMat, first guess at the structure, which DFT may not use (19 atoms): 7 s on 4 vCPUs (AMD EPYC).", "r²SCAN single point, 3 runs: from 15 s (19 atoms, 208 k-points, light settings) to 29 s (38 atoms, 3×3×3 k-mesh, spin-polarised) on 4 vCPUs (AMD EPYC), summing to 62 s.", "r²SCAN single point, 17 runs (spin-polarised): from 6 s (19 atoms, 224 k-points, light settings) to 89 s (38 atoms, 256 k-points) on 16 vCPUs, summing to 7.0 min.", "r²SCAN relaxation, 4 runs (spin-polarised): from 19 s (38 atoms, 108 k-points, 6 steps) to 78 s (38 atoms, 108 k-points, 11 steps) on 16 vCPUs (AMD EPYC), summing to 2.7 min.", "r²SCAN relaxation (38 atoms, 108 k-points, spin-polarised, 11 steps): 4.8 min on 16 vCPUs (AMD EPYC).", "r²SCAN single point with band energies (19 atoms, 400 k-points, bands at 164 k-points, spin-polarised): 24 s on 16 vCPUs (AMD EPYC).", "Together these used 4.0 vCPU-hours."]}}